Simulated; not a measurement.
{"formula": "SrSi7P10", "space_group": "P1", "property": "Seebeck coefficient against doping and temperature", "of": {"carriers": "electrons"}, "method": {"name": "Boltzmann equation at a constant relaxation time, on r²SCAN's bands with spin–orbit coupling", "program": "The DFT code and BoltzTraP2 26.3.1", "known_error": "In our tests on 18 doped crystals with gaps under 1 eV in r²SCAN, it missed 76 measured coefficients by 24 μV/K in the median, and nine in ten by under 100."}, "notes": ["BoltzTraP2 interpolated the bands from 451 k-points that symmetry leaves distinct, and misses further points near the edges by about 1 meV.", "Each mass is that of one parabolic band with as many electrons and the same conductivity or Seebeck coefficient. Those are of the electrons alone, and count the undoped crystal's own among them.", "The values without an axis are for grains of all orientations side by side. In so low a symmetry the axes are the conductivity's principal ones, which are found anew at each doping and temperature.", "While one sign of carrier conducts, the coefficient depends on how the relaxation time changes with energy, and not on its length. The second set of values has scattering in proportion to the density of states, which in doped crystals missed measurements by more, nearly always falling short, and sometimes had the wrong sign.", "Doping only moves the Fermi level in the static crystal's bands, which is crude at 10²¹ per cm³. Phonon drag and polarons are left out, and whether the crystal can be so doped or so heated isn't calculated."], "caution": "Some of these results are doubtful; see the notes after them.", "values": {"net_doping_per_cm3": [1e+18, 1e+19, 1e+20, 1e+21], "seebeck_coefficient_microvolt_per_K": {"300 K": [-424, -236, -110, -38], "600 K": [-558, -364, -193, -74], "900 K": [-591, -437, -252, -102]}, "seebeck_coefficient_with_scattering_by_density_of_states_microvolt_per_K": {"300 K": [-350, -162, -38, -5], "600 K": [-454, -260, -97, -16], "900 K": [-509, -329, -150, -33]}, "seebeck_coefficient_by_axis_microvolt_per_K": {"best conducting": {"300 K": [-416, -227, -97, -34], "600 K": [-540, -346, -177, -64], "900 K": [-572, -419, -235, -90]}, "second": {"300 K": [-419, -232, -114, -36], "600 K": [-560, -366, -199, -73], "900 K": [-615, -442, -256, -106]}, "third": {"300 K": [-483, -297, -141, -46], "600 K": [-611, -414, -224, -88], "900 K": [-601, -474, -281, -116]}}, "conductivity_over_relaxation_time_1e18_per_ohm_m_s": {"300 K": [0.072, 0.71, 6.5, 48], "600 K": [0.064, 0.64, 6.0, 45], "900 K": [0.065, 0.56, 5.4, 42]}, "conductivity_over_relaxation_time_by_axis_1e18_per_ohm_m_s": {"best conducting": {"300 K": [0.13, 1.3, 10, 63], "600 K": [0.1, 1.0, 9.2, 58], "900 K": [0.097, 0.84, 7.8, 53]}, "second": {"300 K": [0.062, 0.61, 5.5, 43], "600 K": [0.055, 0.55, 5.2, 41], "900 K": [0.056, 0.49, 4.7, 38]}, "third": {"300 K": [0.023, 0.24, 3.6, 37], "600 K": [0.033, 0.34, 3.7, 36], "900 K": [0.042, 0.36, 3.7, 34]}}, "undoped_seebeck_coefficient_microvolt_per_K": {"600 K": -568, "900 K": -458}, "undoped_seebeck_coefficient_with_scattering_by_density_of_states_microvolt_per_K": {"600 K": -810, "900 K": -554}, "undoped_seebeck_coefficient_by_axis_microvolt_per_K": {"best conducting": {"600 K": -553, "900 K": -441}, "second": {"600 K": -743, "900 K": -552}, "third": {"600 K": -387, "900 K": -391}}, "undoped_conductivity_over_relaxation_time_1e18_per_ohm_m_s": {"600 K": 0.00055, "900 K": 0.025}, "undoped_conductivity_over_relaxation_time_by_axis_1e18_per_ohm_m_s": {"best conducting": {"600 K": 0.0009, "900 K": 0.038}, "second": {"600 K": 0.00042, "900 K": 0.02}, "third": {"600 K": 0.00033, "900 K": 0.018}}, "undoped_carriers_of_each_sign_per_cm3": {"600 K": 6800000000000000.0, "900 K": 3.7e+17}, "fermi_level_above_the_conduction_band_bottom_eV": {"300 K": [-0.06, 0.01, 0.11, 0.34], "600 K": [-0.19, -0.06, 0.08, 0.32], "900 K": [-0.34, -0.17, 0.02, 0.3]}, "conductivity_mass_in_electron_masses": {"300 K": [0.39, 0.4, 0.43, 0.59], "600 K": [0.44, 0.44, 0.47, 0.62], "900 K": [0.5, 0.5, 0.52, 0.67]}, "seebeck_mass_in_electron_masses": {"300 K": [0.58, 0.61, 0.87, 1.3], "600 K": [0.82, 0.84, 0.97, 1.3], "900 K": [1.0, 1.0, 1.1, 1.2]}, "highest_power_factor_over_relaxation_time_1e10_W_per_m_K2_s": {"300 K": 9.1, "600 K": 28, "900 K": 48}, "doping_at_that_power_factor_per_cm3": {"300 K": 3e+20, "600 K": 4e+20, "900 K": 5e+20}, "seebeck_coefficient_at_that_power_factor_microvolt_per_K": {"300 K": -76, "600 K": -117, "900 K": -142}, "with_a_coefficient_of_at_least_100_microvolt_per_K": {"highest_power_factor_over_relaxation_time_1e10_W_per_m_K2_s": {"300 K": 8.4}, "doping_at_that_power_factor_per_cm3": {"300 K": 1e+20}, "seebeck_coefficient_at_that_power_factor_microvolt_per_K": {"300 K": -100}}, "gap_of_these_bands_eV": 1.0}, "structure": {"cell": {"a": 6.185, "b": 8.095, "c": 8.193, "alpha": 106.77, "beta": 99.14, "gamma": 105.19}, "sites": [["Sr", "1a", -0.0001, 0.0031, 0.0009], ["Si", "1a", 0.0431, 0.8233, 0.4481], ["Si", "1a", 0.2342, 0.5837, 0.0865], ["Si", "1a", 0.4197, 0.2963, 0.7406], ["Si", "1a", 0.4875, 0.6384, 0.5226], ["Si", "1a", 0.5702, 0.0096, 0.363], ["Si", "1a", 0.6662, 0.3803, 0.1713], ["Si", "1a", 0.9501, 0.4617, 0.6196], ["P", "1a", 0.1027, 0.3513, 0.8182], ["P", "1a", 0.2136, 0.7252, 0.6468], ["P", "1a", 0.28, 0.092, 0.4569], ["P", "1a", 0.3508, 0.4269, 0.2509], ["P", "1a", 0.443, 0.8462, 0.081], ["P", "1a", 0.5452, 0.1608, 0.9139], ["P", "1a", 0.6722, 0.5546, 0.7285], ["P", "1a", 0.7579, 0.9046, 0.5586], ["P", "1a", 0.8392, 0.2518, 0.3473], ["P", "1a", 0.9161, 0.6389, 0.1644]], "relaxed_in": "r²SCAN", "starting_structure": "a calculated one from the Open Quantum Materials Database"}, "ground_state": {"method": "r²SCAN", "program": "dft", "energy_above_hull_meV_per_atom": 0, "magnetic_order": "none"}, "notes_on_the_results": {"notes": ["The undoped crystal's own electrons and holes change the coefficient by 10 μV/K or more up to 10¹⁸ per cm³ at 900 K, and the second set's often at heavier doping and lower temperature too. Those values hang on the gap, and on giving electrons and holes the same relaxation time. r²SCAN usually makes a gap too narrow. HSE06 gives these bands a gap of 1.36 eV.", "The bands have a gap of 1.00 eV, against a gap of 1.00 eV without spin–orbit coupling.", "Within 0.3 eV of their bottom, the conduction bands have minima at the zone-boundary point k = (0, 0, 0.5) (one valley), at the zone-boundary point k = (0.5, −0.5, 0) (one valley, 0.08 eV higher) and at the zone-boundary point k = (0.5, −0.5, 0.5) (one valley, 0.12 eV higher). Here k is in the reciprocal axes of the conventional cell. Valleys with a barrier of under 15 meV between them count as one.", "The undoped values hang on the gap, and the coefficient above all on the assumption that electrons and holes have the same relaxation time. At 600 K they hold only for a perfect crystal, since a real one's defects can outnumber so few carriers. At 600 K the coefficient can be tens of μV/K off, since the sums count no state over 18 kT from the Fermi level. At 300 K the gap is too wide for the sums to give them.", "The highest power factor is sought among the dopings of 10¹⁷ to 10²¹ per cm³ that give the coefficient the carriers' own sign, and leave the Fermi level within 0.5 eV of the gap. At 300 K its coefficient is under 100 μV/K in size, so the carriers' own conduction of heat would leave a poor thermoelectric.", "The remaining notes are on the crystal's structure and ground state.", "At its size, the gap in r²SCAN is typically 20 to 40% too narrow, by our tests, and can be under half the real one."]}, "run_times": {"this_property": ["r²SCAN+SOC single point with band energies, 3 runs (18 atoms, 36 k-points): from 59 s (bands at 62 k-points) to 97 s (bands at 239 k-points) on 16 vCPUs (AMD EPYC), summing to 4.0 min.", "BoltzTraP2, band interpolation and Boltzmann transport (18 atoms, 22 bands, 451 irreducible k-points): 8 s on 4 vCPUs (Intel Xeon).", "BoltzTraP2, band interpolation and search for valleys (18 atoms, 22 bands, 451 irreducible k-points): 4 s on 4 vCPUs (Intel Xeon).", "Together these used 66 vCPU-minutes."]}}